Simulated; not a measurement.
{"formula": "SmRhSn", "space_group": "P-62m", "property": "dilute substitutional solute", "of": {"solute": "Al"}, "method": {"name": "r²SCAN supercell, relaxed in a fixed cell and corrected for its strain", "program": "our DFT code", "known_error": "In pure non-magnetic metals, plain r²SCAN missed 22 measured heats of solution by 0.13 eV on average and up to 0.5, 32 changes of volume by 0.6 Å³ and up to 3.8, with transition metals' the worst, and 18 bindings with a vacancy by 0.07 eV and up to 0.2, and all three heats at saturation were 0.3 to 0.7 eV too high; no compound was checked."}, "notes": ["One atom of Al took the place of one of Sn or Rh or Sm in a supercell of 54 atoms that repeats every 10.9 Å, and the atoms were relaxed in the fixed cell. Each of four unlike sites was calculated.", "No site between the atoms was calculated. Each cell was relaxed again after the Al had been pushed 0.3 Å off its place, so that no symmetry could hold it. That gained no more than 0.02 eV. A lower form may still have been missed. Zero-point motion and the entropy of vibrations are left out. The 4f electrons of Sm are held in the core, so their moments are left out, and their number can't change.", "An element's sites are numbered in the order in which the structure lists them.", "The values leave out spin–orbit coupling.", "The remaining notes are on the crystal's structure and ground state.", "Sm is calculated as trivalent, with its 4f electrons held in the core, so their moment and levels are left out. Its PAW file is pslibrary's, regenerated with an added f projector that was set by agreement with VASP.", "The ground state's values with spin–orbit coupling are our DFT code's without it, plus the changes that VASP finds in r²SCAN, since our DFT code can't add it with our PAW files that hold 4f electrons in the core."], "caution": "The crystal's structure or ground state is in some doubt; see the notes after the results.", "values": {"replaces": "Sn", "heat_of_solution_from_its_element_eV": -0.9, "chemical_potential_of_the_replaced_atom_for_that_heat_from_its_element_eV": -1.19, "heat_of_solution_at_saturation_eV": 0.54, "change_of_volume_Å3_per_solute_atom": -5.3}, "structure": {"cell": {"a": 7.551, "c": 3.948}, "sites": [["Sm", "3f", 0.4101, 0, 0], ["Rh", "1a", 0, 0, 0], ["Rh", "2d", "1/3", "2/3", 0.5], ["Sn", "3g", 0.7438, 0, 0.5]], "relaxed_in": "r²SCAN", "starting_structure": "a calculated one from the Materials Project"}, "ground_state": {"method": "r²SCAN", "program": "our DFT code", "energy_above_hull_meV_per_atom": 0, "magnetic_order_without_4f_moments": "none"}, "notes_on_the_results": {"notes": ["Its heat of solution on Sn is −0.90 eV, counted from fcc Al (space group Fm-3m), so dissolving it gives off heat. That is for the growth of the host that favours the solute most, with a chemical potential, counted from the element at 0 K, of −1.19 eV for Sn, in equilibrium with solid Sm₂Rh₂Sn from Alexandria. The heat would be −0.22 eV on Rh2, 0.02 eV on Sm and 0.24 eV on Rh1, in the growth that favours each. So those differences needn't be site preferences. The Al prefers the site of Sn to that of Rh2 by 1.08 eV where the host is grown poorest in Sn, the site of Rh2 to that of Sn by 0.16 eV where it is poorest in Rh, and the site of Sn to that of Sm by 0.25 eV where it is poorest in Sm. At saturation the heat on Sn is 0.54 eV, with chemical potentials, counted from the elements at 0 K, of −1.38 eV for Al and −1.13 eV for Sn, in equilibrium with solid RhAl from the Materials Project and solid Sm₃Rh₂Sn₂ from Alexandria. That heat depends on how stable solid Sm₃Rh₂Sn₂ really is, for which only a predicted structure was used. The higher the heat at saturation, the less dissolves.", "With the Al on Sn, relaxing moves the nearest atoms: 4 Rh by 0.06 to 0.23 Å inwards; 2 Sm by 0.02 Å outwards on average. The Al ends 0.06 Å off the site, and as nearest neighbours has 4 Rh at 2.58 to 2.75 Å and 2 Sm at 3.15 to 3.18 Å. By the cell's stress and the host's bulk modulus, each atom of Al would shrink the crystal by 5.3 Å³, or 25% of a mean atom's volume. This state has no moments, and no run started with one on the solute.", "On Rh2 the Al would change the volume by +7.0 Å³, and has 3 Sn at 2.86 Å and 6 Sm at 3.14 Å. On Sm it would change the volume by −11.1 Å³, and has 5 Rh at 2.75 Å and 6 Sn at 3.19 to 3.36 Å. On Rh1 it would change the volume by +6.3 Å³, and has 6 Sn at 2.83 Å and 3 Sm at 3.09 Å.", "The remaining notes are on the crystal's structure and ground state.", "Learned potentials relaxed some other structures of this formula and put them higher, and DFT didn't calculate them, so one may still be lower."]}, "run_times": {"this_property": ["Choice of a supercell: 3 s on 16 vCPUs (AMD EPYC).", "Our DFT code, r²SCAN single point, 11 runs: from 67 s (9 atoms, 1,050 k-points) to 6.8 min (54 atoms, 175 k-points) on 16 vCPUs, summing to 33 min.", "Our DFT code, r²SCAN relaxation in a fixed cell, 12 runs (54 atoms, 3×3×3 k-mesh): from 51 s (5 steps) to 4.7 min (7 steps) on 16 vCPUs, summing to 29 min.", "Together these used 17 vCPU-hours.", "Its runs, timed or not, include those on the perfect crystal, but not any shared ones behind its elements' energies and its competing phases."]}}